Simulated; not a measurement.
{"formula": "BaYMgNbO6", "space_group": "P1", "property": "dielectric response", "method": {"name": "r²SCAN perturbation theory, at 0 K", "program": "dft", "known_error": "In our tests against measurements, in r²SCAN, electronic permittivities under 5, in transition metals' compounds, were typically 10% off (4 crystals), and static ones from 20 to 40 were 16% off (20, mostly measured at room temperature)."}, "notes": ["The indices and the reflectance, at normal incidence, hold well below the gap and above the vibrations, and the polarisability is by Clausius and Mossotti's relation. A single permittivity is a mean over directions, and the single index and the reflectance follow from the mean electronic permittivity. The principal indices are listed lowest first, and the birefringence is their spread.", "Tensors have x along a and y in the plane of a and b, and a Born tensor is that of the atom at its site's listed position, with a row for each direction of the field. An element's sites are numbered in the structure's order.", "The listed frequencies are harmonic, at Γ and transverse, with each degenerate set given once. Stability away from Γ wasn't calculated.", "The static permittivity is for a cell that keeps its shape, so it leaves out any part from a piezoelectric strain.", "The remaining notes are on the crystal's structure and ground state.", "In a wide-gap oxide of Ti, V, Nb, Ta, Mo or W, the gap in r²SCAN is typically 0 to 15% below the measured edge of absorption, by our tests."], "values": {"static_permittivity": 20.5, "electronic_permittivity": 4.31, "ionic_permittivity": 16.2, "refractive_index": 2.08, "principal_refractive_indices": [2.05, 2.077, 2.103], "birefringence": 0.053, "reflectance_below_the_gap": 0.122, "electronic_polarisability_Å3_per_formula_unit": 16.0, "static_permittivity_tensor": [[22.5, -3.0, 0.8], [-3.0, 18.4, -2.3], [0.8, -2.3, 20.7]], "electronic_permittivity_tensor": [[4.42, -0.01, 0.02], [-0.01, 4.28, -0.05], [0.02, -0.05, 4.24]], "born_charges_e": [{"site": "Ba", "mean": 2.7, "tensor": [[2.63, 0.1, 0.06], [0.22, 2.8, 0.06], [0.11, 0.12, 2.66]]}, {"site": "Y", "mean": 3.85, "tensor": [[4.18, -0.21, 0.14], [0.26, 3.71, -0.32], [0.14, 0.1, 3.65]]}, {"site": "Mg", "mean": 2.59, "tensor": [[2.51, 0.14, 0], [-0.18, 2.6, 0.18], [0.01, -0.13, 2.67]]}, {"site": "Nb", "mean": 5.85, "tensor": [[6.19, 0.07, -0.04], [-0.46, 5.71, -0.03], [-0.14, -0.43, 5.64]]}, {"site": "O1", "mean": -2.47, "tensor": [[-3.18, -0.55, -0.3], [-0.38, -2.11, -0.12], [-0.39, -0.07, -2.14]]}, {"site": "O2", "mean": -2.52, "tensor": [[-1.91, -0.14, -0.02], [-0.1, -2.35, 0.95], [0.01, 0.81, -3.31]]}, {"site": "O3", "mean": -2.48, "tensor": [[-2.31, -0.41, 0.16], [-0.35, -2.55, 0.59], [0.23, 0.69, -2.6]]}, {"site": "O4", "mean": -2.49, "tensor": [[-2.89, 0.62, 0.25], [0.67, -2.55, -0.52], [0.34, -0.5, -2.03]]}, {"site": "O5", "mean": -2.53, "tensor": [[-2.16, 0.46, 0.37], [0.39, -3.19, -0.65], [0.34, -0.59, -2.24]]}, {"site": "O6", "mean": -2.48, "tensor": [[-3.06, -0.08, -0.61], [-0.07, -2.08, -0.14], [-0.64, 0.02, -2.31]]}], "infrared_active_frequencies_cm-1": [139, 149, 157, 167, 171, 192, 205, 220, 262, 270, 283, 296, 305, 327, 337, 348, 359, 367, 422, 435, 457, 495, 498, 538, 559, 586, 751], "permittivity_that_each_adds": [0.12, 0.14, 2.08, 0.79, 0.58, 1.5, 0.1, 0.78, 1.12, 0.62, 2.33, 1.56, 0.18, 1.29, 0.56, 1.32, 0.05, 0.11, 0.03, 0.11, 0.07, 0.15, 0.01, 0.26, 0.2, 0.17, 0.01], "other_optical_frequencies_cm-1": [], "highest_polar_longitudinal_frequency_cm-1": 760}, "structure": {"cell": {"a": 5.632, "b": 5.629, "c": 5.639, "alpha": 90.72, "beta": 118.94, "gamma": 119.8}, "sites": [["Ba", "1a", 0, 0, 0], ["Y", "1a", 0.003, 0.5294, 0.4745], ["Mg", "1a", 0.5039, 0.2551, 0.7528], ["Nb", "1a", 0.5042, 0.7502, 0.2547], ["O", "1a", 0.0132, 0.5259, 0.0676], ["O", "1a", 0.4436, 0.901, 0.9331], ["O", "1a", 0.4495, 0.5404, 0.5339], ["O", "1a", 0.5078, 0.4574, 0.0699], ["O", "1a", 0.6213, 0.1138, 0.4898], ["O", "1a", 0.9969, 0.9389, 0.4874]], "relaxed_in": "r²SCAN", "starting_structure": "a calculated one from the Alexandria database"}, "ground_state": {"method": "r²SCAN", "program": "dft", "energy_above_hull_meV_per_atom": 87, "magnetic_order": "none"}, "notes_on_the_results": {"notes": ["Of the 16.2 that the ions add to the mean permittivity, 2.33 comes from the vibration at 283 cm⁻¹ (kinetic energy 55% Mg, 34% O and 10% Nb), 2.08 from that at 157 cm⁻¹ (35% O, 34% Ba, 19% Y and 11% Nb) and 1.56 from that at 296 cm⁻¹ (51% Mg and 45% O). The lowest vibration that adds 0.1 or more is at 139 cm⁻¹ (47% Ba and 44% Y), and adds 0.12. The polar vibrations' mean frequency, weighted by what each adds and taken over inverse squares, is 228 cm⁻¹.", "The lowest optical vibration's kinetic energy is 47% Ba and 44% Y, and the highest one's 100% O."]}, "run_times": {"this_property": ["r²SCAN DFPT Γ-point phonons, permittivity and Born charges with their ground state (10 atoms, 4×4×4 k-mesh, further k-points of its own for the field's response): 26 s on 16 vCPUs (Intel Xeon)."]}}